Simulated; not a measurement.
{"formula": "Sr2Pd2Ag3", "space_group": "C2/m", "property": "Bader charges", "method": {"name": "r²SCAN, with Bader's analysis of the density", "program": "our DFT code", "known_error": "In our tests on over 100 crystals, our DFT code's and VASP's mean charges of an element differed by 0.01 e in the median, and by about 0.3 e at most, in perchlorates, where our DFT code's match a calculation with all the electrons."}, "notes": ["A Bader charge is not an oxidation state: in a salt it's usually smaller, and in an alloy it also counts how the atoms share the space.", "Our own script averages the atoms' charges, and gives any maximum of the density on a bond between two like atoms of a non-metal or metalloid to those atoms.", "Electrons between the atoms, as in an electride, count as an atom's unless the density has a maximum there."], "structure": {"cell": {"a": 10.355, "b": 4.279, "c": 7.247, "beta": 99.49}, "sites": [["Sr", "4i", 0.3766, 0, 0.6691], ["Pd", "4i", 0.0866, 0, 0.662], ["Ag", "2a", 0, 0, 0], ["Ag", "4i", 0.3103, 0, 0.1049]], "relaxed_in": "r²SCAN", "starting_structure": "a calculated one from the Alexandria database"}, "values": {"mean_charges_e": {"Sr": 1.34, "Pd": -0.92, "Ag": -0.28}, "mean_basin_volumes_Å3": {"Sr": 19.1, "Pd": 25.9, "Ag": 22.7}}, "ground_state": {"method": "r²SCAN", "program": "our DFT code", "energy_above_hull_meV_per_atom": 60, "magnetic_order": "none"}, "run_times": {"this_property": ["Our DFT code, r²SCAN single point with Bader charges (7 atoms, 576 k-points): 15 s on 16 vCPUs (AMD EPYC)."]}}